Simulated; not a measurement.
{"formula": "HfTaV4", "space_group": "F-43m", "property": "magnetic ground state among collinear orders", "method": {"name": "r²SCAN", "program": "dft", "known_error": "On metals of V to Ni other than oxides and halides in our tests, it told rightly whether a magnet has a net moment or is an antiferromagnet in 82 of 96, made strong magnets' net moments 14% too large on average, and gave moments to 13 of 22 that have no magnetic order. Its competing phases and elements may have used any of our builds. Put on one zero, their energies agreed within 0.13 meV per atom in nine of ten, but about one magnetic run in fifty ended in another state."}, "notes": ["The moments are spins alone, and a site's is that within a sphere whose radius is about 0.4 of its atom's shortest bond.", "The values with spin–orbit coupling rest on a further run, with no atom moved and the spins started along c. All the others leave it out.", "Moments that are too large can reverse the polarisation's sign, as they do in iron.", "In our tests r²SCAN made most magnetic metals' net moments too large, a few by over half. A weak moment can be several times too large, and even a large one may not be real."], "caution": "Some of these results are doubtful; see the notes after them.", "structure": {"cell": {"a": 7.2}, "sites": [["Hf", "4a", 0, 0, 0], ["Ta", "4c", 0.25, 0.25, 0.25], ["V", "16e", 0.625, 0.625, 0.625]], "relaxed_in": "r²SCAN", "starting_structure": "a calculated one from the Materials Project"}, "values": {"magnetic_order": "ferromagnetic", "kind_of_order_is_decided_in_this_method": false, "net_moment_μB_per_formula_unit": 1.9, "magnetisation_T": 0.24, "site_moments_μB": {"Hf": 0.09, "V": 0.3}, "spin_polarisation_at_fermi_level_percent": -56, "with_spin_orbit": {"sizes_of_spin_moments_μB": {"V": 0.26}, "net_spin_moment_μB_per_formula_unit": 1.55}, "without_it_on_the_same_k_points": {"sizes_of_spin_moments_μB": {"V": 0.32}, "net_spin_moment_μB_per_formula_unit": 1.97}, "list_of_orders": [{"order": "parallel spins", "energy_meV_per_magnetic_atom": 0}, {"order": "spins opposed in 2/3 of the V–V pairs at 2.55 Å", "energy_meV_per_magnetic_atom": 7.2}, {"order": "no moments", "energy_meV_per_magnetic_atom": 8.1}]}, "ground_state": {"method": "r²SCAN", "program": "dft", "energy_above_hull_meV_per_atom": 48}, "notes_on_the_results": {"notes": ["By their coarse meshes of k-points, the list's energies can be several meV off.", "The polarisation is averaged over about 0.1 eV, and is negative since it favours the minority spin.", "The magnetic order is undecided, since the lowest states are too close to rank with confidence. One of them has opposed spins and no net moment, and the values are for another. DFT often gives a metal weak moments that the real one lacks, so this one's may not be real.", "This is the lowest state found from seven collinear starts. The list's distances and energies, per V, are from rougher runs with fewer k-points, on the structure relaxed from parallel spins. With the two compared states relaxed and with the full k-points, the best other state lies 0.6 meV per V higher.", "The best other state, which lay at +8.1 meV per V in the rougher runs, has relaxed into a structure that differs from the ground state's by a strain of up to 2.9% and shifts of up to 0.07 Å. A start with parallel spins that is relaxed from there falls into another state of its spins, and reaches no clearly lower form."]}}